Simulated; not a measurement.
{"formula": "GeAs2", "space_group": "Pbam", "property": "vacancy", "of": {"defect": "As vacancy", "site": ["As", "4g", 0.226, 0.5423, 0], "charge": 0}, "method": {"name": "r²SCAN+rVV10 supercell, relaxed in a fixed cell", "program": "dft", "known_error": "In 25 pure metals the vacancy's energy was 0.3 eV from the measured one on average and up to 1.1 eV off, and five vacancies other than O's in compounds with a gap were 0.2 to 1.1 eV too low; no alloy or metallic compound was checked, and of magnetic compounds only two oxides, whose O vacancies were 0.3 and 0.9 eV too high."}, "notes": ["It is in a supercell of 72 atoms that repeats every 10.3 Å.", "In the compound the chemical potential of As is at most its element's, and wherever it is lower, the vacancy costs less by as much.", "Only the neutral defect was calculated, though in a crystal with a gap a charged one may cost less.", "An element's sites are numbered in the order in which the structure lists them."], "caution": "The crystal's structure or ground state is in some doubt; see the notes after the results.", "structure": {"cell": {"a": 10.318, "b": 14.992, "c": 3.724}, "sites": [["Ge", "4g", 0.0835, 0.141, 0], ["Ge", "4h", 0.1993, 0.7672, 0.5], ["As", "4g", 0.1528, 0.2957, 0], ["As", "4g", 0.226, 0.5423, 0], ["As", "4h", 0.0576, 0.8985, 0.5], ["As", "4h", 0.1029, 0.6132, 0.5]], "relaxed_in": "r²SCAN+rVV10", "starting_structure": "a calculated one from the Materials Project"}, "values": {"formation_energy_with_its_atom_put_in_its_element_eV": 1.89, "the_same_with_no_atom_moved_eV": 2.6, "element_as": "grey As (space group R-3m)", "change_of_net_moment_muB": 1.0}, "ground_state": {"method": "r²SCAN+rVV10", "program": "dft", "energy_above_hull_meV_per_atom": 0, "magnetic_order": "none"}, "notes_on_the_results": {"notes": ["Of the sites that DFT relaxed, the cheapest is As2.", "Relaxing moves the nearest atoms: 1 Ge by 0.06 Å inwards; 2 As by between 0.73 Å inwards and 0.26 Å outwards. The only distance that shortens by 0.4 Å or more, to under 3.6 Å, is As–Ge, from 3.76 to 2.62 Å.", "The crystal's gap in r²SCAN+rVV10 is 0.94 eV, and the vacancy leaves 1.0 empty states in it, about 0.5 eV above the valence band. Its filled levels lie in the valence band or near it, so any electrons that it frees lie that low, which doesn't rule out a deep donor.", "A learned potential (PET-OMat) gave DFT its first guesses. It also pushed the atoms around this vacancy to look for other minima, and the lowest that it reached in that way led DFT to the form that counts. Such a search can miss a still lower one. Also relaxed: As4 from a pushed guess, 0.11 eV higher (its largest move is As's 1.70 Å and its shortest new contact is As–Ge at 2.51 Å); As1, 0.19 eV higher (its largest move is Ge's 0.68 Å and its shortest new contact is Ge–Ge at 2.80 Å); As3, 0.26 eV higher (its largest move is Ge's 0.48 Å and its shortest new contact is Ge–Ge at 2.97 Å); As2 from its first guess, 0.32 eV higher; As4 from its first guess, 0.57 eV higher.", "The remaining notes are on the crystal's structure and ground state.", "At its size, the gap in r²SCAN+rVV10 is typically 20 to 40% too narrow, by our tests, and can be under half the real one."]}, "run_times": {"this_property": ["The learned potential PET-OMat, relaxations of a supercell with a vacancy (71 atoms, 4 defect positions): 48 s on 16 vCPUs (Intel Xeon).", "r²SCAN+rVV10 relaxation in a fixed cell, 16 runs (4 k-points): from 23 s (71 atoms, 7 steps) to 2.2 min (71 atoms, 9 steps) on 16 vCPUs, summing to 16 min.", "r²SCAN+rVV10 single point, 28 runs (71 atoms): from 14 s (4 k-points) to 99 s (12 k-points) on 16 vCPUs, summing to 20 min.", "r²SCAN+rVV10 single point, 2 runs (24 atoms): 14 s (12 k-points) and 29 s (36 k-points) on 4 vCPUs (Intel Xeon).", "Together these used 10 vCPU-hours.", "Its runs, timed or not, include those on the perfect crystal, but not any shared ones behind its element's energy."]}}